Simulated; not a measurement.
{"formula": "TmCuSn", "space_group": "P6_3/mmc", "property": "shifts of the vibrations at Γ with pressure", "method": {"name": "harmonic modes at Γ, from force constants by perturbation theory in r²SCAN, in cells with 2% less and more volume, with the shape and atoms relaxed", "program": "Our DFT code, with our own scripts for the modes and their slopes", "known_error": "In our only test on a metal, Sb, the slope was nearly twice the measured one, while in 14 insulators without moments, half of 62 measured slopes, all under 10 cm⁻¹ per GPa, were met within 0.4."}, "notes": ["A Grüneisen parameter is −d ln ν/d ln V, and a slope is that times the frequency over the bulk modulus, both at zero pressure and 0 K.", "A line whose frequency is imaginary or zero is given no shift.", "Under 50 cm⁻¹ neither a Grüneisen parameter nor a slope counts as a value, since a small error in the forces can change them much.", "In our tests, two codes' Grüneisen parameters differed by up to 0.15 for lines above 170 cm⁻¹, and mostly by up to 0.4 for those from 90 to 150, and none under 90 was compared. For a line near 90 cm⁻¹ that pressure softens fast, they were −5.9 and −4.4.", "A negative frequency is an imaginary one.", "The k-points can move a metal's low modes far: in our tests a denser mesh raised one by half in one metal, and made a large imaginary one real in another.", "Our tests of these vibrations against measurement had no crystal with a partly filled 4f shell in the core.", "The values leave out spin–orbit coupling.", "The remaining notes are on the crystal's structure and ground state.", "A real form can lie above another if it is made at high pressure or temperature. DFT can also misrank two forms, as r²SCAN puts rutile above anatase, and hcp Co above bcc.", "Tm is calculated as trivalent, with its 4f electrons held in the core, so their moment and levels are left out. Its PAW file is pslibrary's, regenerated with an added f projector that was set by agreement with VASP.", "The ground state's values with spin–orbit coupling are our DFT code's without it, plus the changes that VASP finds in r²SCAN, since our DFT code can't add it with our PAW files that hold 4f electrons in the core."], "caution": "Some of these results are doubtful; see the notes after them.", "values": {"highest_mode_slope_cm-1_per_GPa": null, "highest_mode_gruneisen_parameter": null, "least_gruneisen_parameter_of_modes_from_50_cm-1": null, "modes": [{"frequency_cm-1": -108, "symmetry": "A2u", "allowed_in": "infrared", "gruneisen_parameter": null, "slope_cm-1_per_GPa": null, "kinetic_energy_and_motion": "Cu 71%, Sn 28%"}, {"frequency_cm-1": 45, "symmetry": "B1g", "allowed_in": "neither Raman nor infrared", "gruneisen_parameter": null, "slope_cm-1_per_GPa": null, "kinetic_energy_and_motion": "Cu 99%"}, {"frequency_cm-1": 89, "symmetry": "E2g", "allowed_in": "Raman", "gruneisen_parameter": null, "slope_cm-1_per_GPa": null, "kinetic_energy_and_motion": "Sn 57%, Cu 43%"}, {"frequency_cm-1": 92, "symmetry": "E2u", "allowed_in": "neither Raman nor infrared", "gruneisen_parameter": null, "slope_cm-1_per_GPa": null, "kinetic_energy_and_motion": "Tm 100%"}, {"frequency_cm-1": 105, "symmetry": "B1g", "allowed_in": "neither Raman nor infrared", "gruneisen_parameter": null, "slope_cm-1_per_GPa": null, "kinetic_energy_and_motion": "Sn 99%"}, {"frequency_cm-1": 110, "symmetry": "A2u", "allowed_in": "infrared", "gruneisen_parameter": null, "slope_cm-1_per_GPa": null, "kinetic_energy_and_motion": "Tm 51%, Sn 38%"}, {"frequency_cm-1": 121, "symmetry": "E1u", "allowed_in": "infrared", "gruneisen_parameter": null, "slope_cm-1_per_GPa": null, "kinetic_energy_and_motion": "Tm 51%, Cu 26%, Sn 23%"}, {"frequency_cm-1": 135, "symmetry": "B2u", "allowed_in": "neither Raman nor infrared", "gruneisen_parameter": null, "slope_cm-1_per_GPa": null, "kinetic_energy_and_motion": "Tm 100%"}, {"frequency_cm-1": 209, "symmetry": "E1u", "allowed_in": "infrared", "gruneisen_parameter": null, "slope_cm-1_per_GPa": null, "kinetic_energy_and_motion": "Cu 55%, Sn 44%"}, {"frequency_cm-1": 213, "symmetry": "E2g", "allowed_in": "Raman", "gruneisen_parameter": null, "slope_cm-1_per_GPa": null, "kinetic_energy_and_motion": "Cu 57%, Sn 43%"}], "bulk_modulus_GPa": 80, "percent_change_of_axes_for_1_percent_of_volume": {"a": 0.18, "c": 0.63}}, "structure": {"cell": {"a": 4.448, "c": 7.311}, "sites": [["Tm", "2a", 0, 0, 0], ["Cu", "2c", "1/3", "2/3", 0.25], ["Sn", "2d", "1/3", "2/3", 0.75]], "relaxed_in": "r²SCAN", "starting_structure": "a calculated one from the Materials Project"}, "ground_state": {"method": "r²SCAN", "program": "our DFT code", "energy_above_hull_meV_per_atom": 87, "magnetic_order_without_4f_moments": "none"}, "notes_on_the_results": {"notes": ["If it's really a metal, free electrons largely hide the infrared lines.", "An imaginary frequency means that in r²SCAN the crystal would distort along that vibration. Moving the atoms along the vibration at 108i cm⁻¹ would lower the space group to P6_3mc.", "No shift counts as a value, since the structure is unstable as calculated.", "Its harmonic spectrum, by frozen waves, has a mode of 109i cm⁻¹ at Γ, so the crystal may distort at 0 K, and all of this is for the undistorted structure.", "The remaining notes are on the crystal's structure and ground state.", "The crystal lies 87 meV per atom above another structure of this formula, one built by analogy with a form of TmAuSn, in space group F-43m."]}, "run_times": {"this_property": ["Our DFT code, r²SCAN relaxation in a fixed cell, 5 runs (6 atoms, 847 k-points, 1 step): 5 to 7 s each on 16 vCPUs (Intel Xeon), summing to 31 s.", "Our DFT code, r²SCAN DFPT Γ-point phonons with their ground state, 3 runs (6 atoms, 847 k-points): 3.6 to 6.5 min each on 16 vCPUs (Intel Xeon), summing to 15 min.", "Together these used 4.1 vCPU-hours."]}}